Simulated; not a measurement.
{"formula": "Y2In3", "space_group": "Cmce", "property": "plasma frequency and Fermi velocity", "method": {"name": "r²SCAN", "program": "The DFT code and BoltzTraP2 26.3.1", "known_error": "In our tests on 28 metals, its plasma frequencies missed the measured ones by 13% in the median and were mostly too high, most of all in the magnets Fe and FeSn, at 1.7 and 2.6 times the measured."}, "notes": ["BoltzTraP2 interpolated the bands from 888 irreducible k-points. The sums over the Fermi surface are at 300 K, without spin–orbit coupling. The plasma frequency is Drude's, unscreened. All electrons are taken to have one mean free path λ, which isn't calculated. Correlations that make electrons heavier are left out."], "caution": "The crystal's structure or ground state is in some doubt; see the notes after the results.", "values": {"plasma_frequency_eV": 3.64, "rms_fermi_velocity_1e5_m_per_s": 4.48, "resistivity_times_mean_free_path_1e-16_ohm_m2": 17.6, "lowest_plasma_frequency_eV": 2.53, "highest_plasma_frequency_eV": 4.58, "resistivity_times_mean_free_path_along_best_axis_1e-16_ohm_m2": 12.4, "resistivity_times_mean_free_path_along_worst_axis_1e-16_ohm_m2": 30.7}, "structure": {"cell": {"a": 6.181, "b": 10.584, "c": 8.226}, "sites": [["Y", "8f", 0, 0.1495, 0.3979], ["In", "4a", 0, 0, 0], ["In", "8e", 0.25, 0.3824, 0.25]], "relaxed_in": "r²SCAN", "starting_structure": "a guess, made by putting other elements into a known structure and scaling its cell"}, "ground_state": {"method": "r²SCAN", "program": "dft", "energy_above_hull_meV_per_atom": 123, "magnetic_order": "none"}, "notes_on_the_results": {"notes": ["The plasma frequency is 4.58 eV along a, 3.51 along c and 2.53 along b, with a root mean square of 3.64. On their own k-mesh, these sums have 0.68 states per eV and atom at the Fermi level.", "The resistivity times λ is 12.4 × 10⁻¹⁶ Ω m² along a, 17.6 along c and 30.7 along b, with a harmonic mean of 17.6.", "The remaining notes are on the crystal's structure and ground state.", "Another structure of this formula, one from Alexandria in space group Fdd2, lies 104 meV per atom below the crystal."]}, "run_times": {"this_property": ["r²SCAN single point with band energies, 7 runs (10 atoms, 180 k-points): from 5 s (bands at 60 k-points) to 41 s (bands at 320 k-points) on 16 vCPUs, summing to 2.0 min.", "BoltzTraP2, band interpolation and Boltzmann transport, 4 runs (10 atoms): from 5 s (6 bands, 60 irreducible k-points) to 6 s (6 bands, 888 irreducible k-points) on 4 vCPUs (Intel Xeon), summing to 21 s.", "Together these used 34 vCPU-minutes."]}}